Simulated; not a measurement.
{"film": "amorphous In–Zn oxide (In:Zn = 1:2)", "defect": "one added H", "series": "Added H atoms in amorphous In–Zn oxide (In:Zn = 1:2), from site to site", "method": "Plane-wave PAW DFT in our DFT code, at the one k-point (¼, ¼, ¼) and at the film's own fixed lattice. r²SCAN found the structures, with the middle of a smooth cutoff at 330 eV in the searches and then at 540 eV. HSE06, DD-PBE0 and HISS are single points at those structures, at 510 eV. DD-PBE0 has 1/ε∞ = 0.249 of exact exchange, by the film's calculated ε∞, and HISS is a double range-separated hybrid. An even number of electrons was relaxed without spin, and then tested for a lower magnetic state in r²SCAN, but in the hybrids only at saddles with a narrow gap. \"HSE06, relaxed\" is no single point, but has each structure converged again in HSE06. At each charge DFT relaxed starting structures about the site, and for a full shell that stayed there a learned potential proposed more. The lowest form at the site was taken, which needn't be the lowest in the cell. Where hops were searched, it then settled, step by step, into any lower minimum that it reaches with its electrons kept, either over less than 0.2 eV or, if that minimum is no hop away, by a way no higher than its lowest hop. Values are for the settled form unless they say otherwise. H was searched throughout one sphere, of radius 3.5 Å about an O, so its forms lie at different places. At +1 it's a hydroxyl. At −1 it was searched as H⁻ on metal, and separately as a hydroxyl beside two electrons that metals trap within 4.2 Å of the H, and a level takes the lower of those in each method unless it says otherwise. That second search mostly began by drawing two metals together as the O between them made way. It had no learned potential, hops or settling, so how fast its form arises is unknown, and charge 0 wasn't started from it. A hop moves an O or H by over 1.5 Å to another site, or changes what an H is bonded to. It keeps any trapped electrons at every minimum and saddle on its way, and in r²SCAN has a barrier back of at least 0.15 eV. Its barrier is r²SCAN's highest saddle over the start, with no zero-point energy or correction for images. Where it has several, those within 0.1 eV of that one were tested too, and some lower ones, as where its prefactor is large. Its rate adds the waiting time over any of them that lengthens the wait by a quarter or more in some method. An untested one may still be the slowest. A rate is along that one way, and counts no time in any minimum but the start. A hop's end may fall further. A single hop may be undone, so these aren't the activation energies of diffusion. Climbing-image nudged elastic bands (NEBs) ran towards the likeliest neighbouring minima. A saddle was sought at each hump, and any that converged was relaxed down both sides, until saddles, or NEBs with no hump, joined the two ends, or a few rounds had run. The lowest hops found are given, with each sort of end in turn. Rates are from harmonic transition-state theory with quantum modes and no thermal expansion, times Skodje and Truhlar's tunnelling factor for a parabolic barrier. A prefactor is one saddle's rate divided by exp(−barrier/kT), so it includes the zero-point energy, which the barrier leaves out. Every method's rate has r²SCAN's prefactor, in which any other mode within 15 cm⁻¹ of zero counts as 15. The modes are the whole cell's, at the lower cutoff. Structures and charges are r²SCAN's. In, Ga and Zn count as bonded to O within 2.65, 2.35 and 2.5 Å, and to H within 2.45, 2.2 and 2.25. A bond to O is broken or made if it passes that by 0.15 Å on both sides. Coordinates are in Å from the O, the vacant site, the H or the middle of two H.", "film's_making": "The film is modelled by 7 cubic, periodic and stoichiometric cells of 156 atoms, with no surface and no hydrogen of their own. A learned potential cooled each from a melt, at 10 K/ps from 1,900 to 700 K, at no pressure. 1 more of this film's cells was dropped for beginning to crystallise. r²SCAN relaxed the cells to zero pressure, though a cube keeps a shear stress of about 1 GPa, and aged them: it put a vacancy (neutral, and +2) or a proton at each O, or a hydride beside each metal atom, relaxed, undid that and relaxed again, and kept any form that was over 0.04 eV lower with no O–O or metal–metal bond. A wider search can still find lower ones. A sputtered or ALD film isn't made so, and its structure may differ.", "known_errors": "At 34 sites r²SCAN's search was repeated with twice the effort and another seed. Of their 50 lowest barriers, 37 stayed within 0.05 eV. The rest moved by a median of 24%, and three several-fold, mostly as the defect began in another form. At the full cutoff and with opposite finite differences, 12 hops' r²SCAN prefactors moved by 0.08 of a decade (root mean square; 20%), but the harmonic approximation itself wasn't tested. Converged again in cells eight times as large, in r²SCAN at the lower cutoff, 61 barriers moved by 0.10 eV (root mean square; 12% of their mean), and most where the defect rearranges the film widely. Nine more had saddles whose filled level lay over r²SCAN's conduction edge or within 0.3 eV of it, and at least four of those ionised. Even with their electrons kept at the defect, the nine fell by 25% on average (17% in HSE06 at those structures), and two by over 75%. At the same structures, 31 r²SCAN barriers differed in VASP by 0.05 eV (root mean square; 6%). Against the RPA at the same structures, 36 barriers of defects with H were on average 12% lower in r²SCAN, and 7 to 8% in HSE06 and DD-PBE0, while HISS's scattered by 12%. For 24 of bare vacancies, the root mean square difference was 5% in HSE06 and DD-PBE0, 10% in r²SCAN and 14% in HISS. ", "lab_check": "We found no measurement of single hops in a film, or of H⁻'s, so only H⁺'s long-range diffusion was tested. For H⁺ in crystalline In₂O₃, HSE06's diffusivity at 450 °C was 6 times the measured one, within our bar of 30 times, but its activation energy was 44% (0.21 eV) too high, which misses our bar of 25%. In amorphous InGaZnO₄, HSE06's diffusivity (a geometric mean of eight cells) was off from four measured ones by a factor of 12 (from the logarithms' root mean square), within the bar of 30, being about 12 times too low at 100 °C and 19 times too high at 400. Its activation energy was 54% (0.44 eV) over the slope through those four, which misses the bar of 25%, and the other methods' were 46 to 68% over. The search was widened after the first comparison, in which HSE06 had a factor of 14 and 61%. The four are from one study, by way of a later paper's figure, of films rich in H whose ratio we took to be 1:1:1, and don't lie on one line: deuterium's slope up to 200 °C is 0.89 eV, and H's from 300 °C is 1.29. In crystalline ZnO, where we set no bar as measured slopes disagree, HSE06's diffusivity at 300 °C was about 85 times two measured ones, which traps may lower. Models of films' anneals and transistors' drift that were built on like calculations have missed their tests against measurements.", "cell": {"atoms": "In24 Zn48 O84", "side_Å": 12.48, "film's_density_g/cm³": 6.17}, "site": "cell 5, site 111, an O that was chosen at random, apart from its cell's others", "charges": [{"charge": "+1", "start": {"hydrogen_is": "a hydroxyl", "hydrogen": [{"nearest_O_Å": 1.031, "next_O_Å": 1.48, "between_those_O_Å": 2.51, "nearest_O's_metals": "Zn at 1.92 Å (4 O), Zn at 2.02 Å (4 O), In at 2.34 Å (6 O)", "Bader_charge_e": 0.62}]}, "search": "32 relaxations at neighbouring places, 58 NEBs and 67 saddles", "hops": [{"hop": "the proton moves to another O", "saddles_on_the_way": 3, "at_the_highest": "H turns on its O", "H_moves_Å": [2.98], "film's_change": {"furthest_move": "O by 1.26 Å", "move_over_0.5_Å": "4 O and 2 Zn", "bonds_broken": "1 In–O and 4 Zn–O", "bonds_made": "5 Zn–O"}, "saddle": {"its_unstable_mode_moves_most": "H", "hydrogen": [{"nearest_O_Å": 0.96, "next_O_Å": 2.11, "between_those_O_Å": 2.76, "nearest_O's_metals": "Zn at 1.90 Å (4 O), Zn at 1.97 Å (4 O)", "Bader_charge_e": 0.53}], "atoms_within_3.5_Å_of_the_moving_H_xyz": "H 0.00 0.00 0.00; O -0.38 -0.61 0.64; O -0.94 0.55 -1.81; Zn 0.97 -2.04 0.56; In -0.91 2.16 -0.36; Zn -0.40 -0.03 2.45; O 1.87 1.10 1.38; In 0.41 -0.80 -2.53; O 1.22 -2.28 -1.35; Zn 2.58 1.51 -0.36; O 1.19 2.74 -0.91; O -0.74 2.80 1.64; O -3.08 1.60 -0.08"}, "end": {"hydrogen_is": "a hydroxyl", "hydrogen": [{"nearest_O_Å": 0.984, "next_O_Å": 1.89, "between_those_O_Å": 2.86, "nearest_O's_metals": "Zn at 1.93 Å (4 O), Zn at 1.96 Å (4 O)", "Bader_charge_e": 0.6}]}, "end_over_the_start_eV": {"r²SCAN": 0.4, "HSE06": 0.39, "DD-PBE0": 0.39, "HISS": 0.47}, "barrier_eV": {"r²SCAN": 0.94, "HSE06": 0.86, "DD-PBE0": 0.86, "HISS": 0.86, "HSE06, relaxed": 0.85}, "barrier's_range_across_methods": {"eV": 0.08, "percent_of_their_mean": 9}, "notes": ["At the end, relaxing in HSE06 led to another structure, with a move of 0.5 Å, so that has no value.", "It has no rates, as the start or the saddle has another imaginary mode, or the saddle none."]}, {"hop": "the proton moves to another O", "saddles_on_the_way": 3, "at_the_highest": "H turns on its O", "H_moves_Å": [3.4], "film's_change": {"furthest_move": "O by 1.19 Å", "move_over_0.5_Å": "5 O, 1 Zn and 1 In", "bonds_broken": "1 In–O and 4 Zn–O", "bonds_made": "1 In–O and 3 Zn–O"}, "saddle": {"its_unstable_mode_moves_most": "H", "hydrogen": [{"nearest_O_Å": 0.96, "next_O_Å": 2.11, "between_those_O_Å": 2.76, "nearest_O's_metals": "Zn at 1.90 Å (4 O), Zn at 1.97 Å (4 O)", "Bader_charge_e": 0.53}], "atoms_within_3.5_Å_of_the_moving_H_xyz": "H 0.00 0.00 0.00; O -0.39 -0.60 0.64; O -0.94 0.55 -1.80; Zn 0.97 -2.03 0.57; In -0.91 2.15 -0.35; Zn -0.39 -0.03 2.45; O 1.86 1.10 1.39; In 0.41 -0.79 -2.53; O 1.21 -2.27 -1.35; Zn 2.57 1.50 -0.36; O 1.19 2.73 -0.90; O -0.74 2.80 1.65; O -3.08 1.61 -0.08"}, "end": {"hydrogen_is": "a hydroxyl", "hydrogen": [{"nearest_O_Å": 0.971, "next_O_Å": 2.18, "between_those_O_Å": 2.58, "nearest_O's_metals": "Zn at 2.00 Å (4 O), In at 2.12 Å (4 O), In at 2.46 Å (6 O)", "Bader_charge_e": 0.58}]}, "end_over_the_start_eV": {"r²SCAN": 0.65, "HSE06": 0.69, "DD-PBE0": 0.68, "HISS": 0.78, "HSE06, relaxed": 0.68}, "barrier_eV": {"r²SCAN": 0.94, "HSE06": 0.86, "DD-PBE0": 0.86, "HISS": 0.87, "HSE06, relaxed": 0.86}, "barrier's_range_across_methods": {"eV": 0.08, "percent_of_their_mean": 9}, "notes": ["It has no rates, as the start or the saddle has another imaginary mode, or the saddle none."]}, {"hop": "the proton moves to another O", "saddles_on_the_way": 3, "H_moves_Å": [3.25], "film's_change": {"furthest_move": "Zn by 1.42 Å", "move_over_0.5_Å": "3 Zn and 5 O", "bonds_broken": "1 In–O and 5 Zn–O", "bonds_made": "5 Zn–O"}, "saddle": {"its_unstable_mode_moves_most": "H", "hydrogen": [{"nearest_O_Å": 1.124, "next_O_Å": 1.39, "between_those_O_Å": 2.52, "nearest_O's_metals": "Zn at 1.98 Å (4 O), Zn at 2.02 Å (4 O), In at 2.17 Å (5 O)", "Bader_charge_e": 0.61}], "atoms_within_3.5_Å_of_the_moving_H_xyz": "H 0.00 0.00 0.00; O -0.24 -1.10 0.00; O 0.23 1.37 -0.07; Zn -2.11 -0.92 0.63; Zn 2.12 1.07 -0.29; Zn -0.08 1.86 1.73; O 1.79 -0.18 -1.91; In 0.06 -1.65 -2.08; Zn 0.42 -2.62 1.16; O 0.69 0.49 2.95; O -3.14 0.40 -0.30; In 0.74 1.30 -2.91; O 3.12 0.30 1.14; Zn 2.08 -0.79 2.49; O -1.96 -1.10 -2.60; O -2.10 -1.14 2.54", "imaginary_wavenumber_cm⁻¹": 433}, "end": {"hydrogen_is": "a hydroxyl", "hydrogen": [{"nearest_O_Å": 0.971, "next_O_Å": 2.3, "between_those_O_Å": 2.85, "nearest_O's_metals": "Zn at 2.01 Å (4 O), Zn at 2.06 Å (5 O), In at 2.24 Å (6 O)", "Bader_charge_e": 0.59}]}, "end_over_the_start_eV": {"r²SCAN": 0.74, "HSE06": 0.77, "DD-PBE0": 0.77, "HISS": 0.85, "HSE06, relaxed": 0.77}, "barrier_eV": {"r²SCAN": 1.11, "HSE06": 1.18, "DD-PBE0": 1.18, "HISS": 1.33, "HSE06, relaxed": 1.18}, "barrier's_range_across_methods": {"eV": 0.22, "percent_of_their_mean": 18}, "zero-point_change_eV": -0.15, "rates": {"100 °C": {"prefactor_THz": 32000.0, "log10_of_the_rate_per_second": {"r²SCAN": 1.5, "HSE06": 0.6, "DD-PBE0": 0.5, "HISS": -1.5, "HSE06, relaxed": 0.6}, "range_in_decades": 3.0, "H's_rate_over_D's": 2.3}, "250 °C": {"prefactor_THz": 13000.0, "log10_of_the_rate_per_second": {"r²SCAN": 5.4, "HSE06": 4.7, "DD-PBE0": 4.7, "HISS": 3.3, "HSE06, relaxed": 4.8}, "range_in_decades": 2.1, "H's_rate_over_D's": 1.8}, "400 °C": {"prefactor_THz": 8100.0, "log10_of_the_rate_per_second": {"r²SCAN": 7.6, "HSE06": 7.1, "DD-PBE0": 7.1, "HISS": 5.9, "HSE06, relaxed": 7.1}, "range_in_decades": 1.6, "H's_rate_over_D's": 1.5}}, "notes": ["Its prefactor is unusually large, as the modes are much softer at the saddle. The harmonic rate may be too high, or another of its saddles may limit it."]}], "notes": ["It also shifts to and from a neighbouring place, over less than 0.2 eV and with too low a barrier back to count as a hop."]}, {"charge": "−1", "start": {"hydrogen_is": "H on metal", "hydrogen": [{"nearest_O_Å": 2.296, "its_metals": "In at 1.83 Å (4 O), Zn at 1.87 Å (4 O), Zn at 2.09 Å (4 O)", "Bader_charge_e": -0.45}]}, "search": "22 relaxations at neighbouring places, 12 NEBs and 22 saddles", "ionising": "It can give electrons to the conduction band, as it becomes a hydroxyl. In r²SCAN the lowest such way found has its top 0.79 eV over the start. That is only an upper bound, and has no rate, since the band lies well over its true edge at this k-point.", "hops": [{"hop": "H moves among the metals", "saddles_on_the_way": 1, "H_moves_Å": [2.84], "film's_change": {"furthest_move": "O by 0.60 Å", "move_over_0.5_Å": "1 O", "bonds_made": "1 In–O and 1 Zn–O"}, "saddle": {"its_unstable_mode_moves_most": "H", "hydrogen": [{"nearest_O_Å": 2.064, "its_metals": "In at 1.76 Å (4 O), Zn at 1.88 Å (4 O)", "Bader_charge_e": -0.36}], "atoms_within_3.5_Å_of_the_moving_H_xyz": "H 0.00 0.00 0.00; In 0.06 -1.44 1.02; Zn -1.85 0.34 -0.01; O -0.66 1.86 -0.60; Zn 0.77 2.26 0.72; O 0.34 -0.55 -2.41; O -1.66 -0.35 1.87; O 2.02 -1.55 0.23; Zn -1.08 -1.77 -2.00; Zn 1.97 -1.28 -1.67; Zn -0.21 1.62 -2.46; O -0.94 -2.83 -0.22; O -2.71 -1.02 -1.32; O 0.79 1.89 2.65; O 2.74 2.02 0.54", "imaginary_wavenumber_cm⁻¹": 236}, "end": {"hydrogen_is": "H on metal", "hydrogen": [{"nearest_O_Å": 2.221, "its_metals": "Zn at 1.67 Å (4 O), Zn at 1.81 Å (3 O), In at 1.86 Å (4 O)", "Bader_charge_e": -0.42}]}, "end_over_the_start_eV": {"r²SCAN": 0.36, "HSE06": 0.38, "DD-PBE0": 0.38, "HISS": 0.38, "HSE06, relaxed": 0.37}, "barrier_eV": {"r²SCAN": 0.52, "HSE06": 0.55, "DD-PBE0": 0.55, "HISS": 0.61, "HSE06, relaxed": 0.55}, "barrier's_range_across_methods": {"eV": 0.09, "percent_of_their_mean": 16}, "zero-point_change_eV": -0.03, "rates": {"100 °C": {"prefactor_THz": 14.0, "log10_of_the_rate_per_second": {"HSE06": 5.7, "DD-PBE0": 5.8, "HISS": 4.9, "HSE06, relaxed": 5.7}, "range_in_decades": 0.9, "H's_rate_over_D's": 1.3}, "250 °C": {"prefactor_THz": 13.0, "log10_of_the_rate_per_second": {"HSE06": 7.8, "DD-PBE0": 7.9, "HISS": 7.2, "HSE06, relaxed": 7.8}, "range_in_decades": 0.6, "H's_rate_over_D's": 1.2}, "400 °C": {"prefactor_THz": 13.0, "log10_of_the_rate_per_second": {"HSE06": 9.0, "DD-PBE0": 9.0, "HISS": 8.5, "HSE06, relaxed": 9.0}, "range_in_decades": 0.5, "H's_rate_over_D's": 1.2}}, "notes": ["At the saddle, in r²SCAN, the highest filled level lies over the conduction edge or within 0.3 eV of it, so in a larger cell the band may take its electrons.", "At the end, in r²SCAN, the highest filled level lies over the conduction edge or within 0.3 eV of it, so in a larger cell the band may take its electrons."]}, {"hop": "H moves among the metals", "saddles_on_the_way": 1, "H_moves_Å": [2.71], "film's_change": {"furthest_move": "O by 1.61 Å", "move_over_0.5_Å": "3 O and 1 Zn", "bonds_broken": "1 In–O and 4 Zn–O", "bonds_made": "1 In–O and 3 Zn–O"}, "saddle": {"its_unstable_mode_moves_most": "H", "hydrogen": [{"nearest_O_Å": 2.363, "its_metals": "Zn at 1.67 Å (4 O), In at 1.96 Å (6 O)", "Bader_charge_e": -0.44}], "atoms_within_3.5_Å_of_the_moving_H_xyz": "H 0.00 0.00 0.00; Zn -0.83 1.30 0.64; In 1.80 -0.54 0.57; O 0.38 -2.32 0.28; O 1.33 1.82 0.97; O -2.35 0.84 -0.55; Zn 0.41 -1.99 -1.63; Zn 1.05 2.29 -0.94; O 2.03 -0.68 -1.69; In -1.50 -2.22 1.06; O -0.80 1.09 2.60; O -1.24 -1.26 -2.37; O -0.01 1.66 -2.52; Zn -1.74 0.86 -2.38; O 1.57 -1.31 2.60; Zn 0.16 -0.36 3.46", "imaginary_wavenumber_cm⁻¹": 77}, "end": {"hydrogen_is": "H on metal", "hydrogen": [{"nearest_O_Å": 2.481, "its_metals": "Zn at 1.63 Å (3 O), Zn at 1.72 Å (4 O), In at 2.25 Å (5 O)", "Bader_charge_e": -0.43}]}, "end_over_the_start_eV": {"r²SCAN": -0.02, "HSE06": 0.0, "DD-PBE0": -0.01, "HISS": -0.14, "HSE06, relaxed": -0.02}, "barrier_eV": {"r²SCAN": 0.75, "HSE06": 0.84, "DD-PBE0": 0.84, "HISS": 0.95, "HSE06, relaxed": 0.85}, "barrier's_range_across_methods": {"eV": 0.2, "percent_of_their_mean": 23}, "zero-point_change_eV": -0.03, "rates": {"100 °C": {"prefactor_THz": 20.0, "log10_of_the_rate_per_second": {"r²SCAN": 3.2, "HSE06": 1.9, "DD-PBE0": 1.9, "HISS": 0.5, "HSE06, relaxed": 1.8}, "range_in_decades": 2.7, "H's_rate_over_D's": 1.1}, "250 °C": {"prefactor_THz": 19.0, "log10_of_the_rate_per_second": {"r²SCAN": 6.0, "HSE06": 5.2, "DD-PBE0": 5.2, "HISS": 4.1, "HSE06, relaxed": 5.1}, "range_in_decades": 1.9, "H's_rate_over_D's": 1.1}, "400 °C": {"prefactor_THz": 18.0, "log10_of_the_rate_per_second": {"r²SCAN": 7.6, "HSE06": 7.0, "DD-PBE0": 7.0, "HISS": 6.2, "HSE06, relaxed": 6.9}, "range_in_decades": 1.5, "H's_rate_over_D's": 1.0}}}]}], "note_on_the_runs": "A run of rough relaxations has up to four, with the time of all and the steps of the longest.", "run_times": ["rough r²SCAN relaxations of a search, in our DFT code, 11 runs (157 atoms): 77 to 453 s each on 8 vCPUs (AMD EPYC).", "rough r²SCAN bands, with their saddles and descents, in our DFT code, 70 runs (157 atoms): 96 to 2,585 s each on 8 vCPUs (AMD EPYC, Intel Xeon).", "rough r²SCAN relaxations of a search, in our DFT code, 5 runs (157 atoms): 112 to 706 s each on 4 vCPUs (AMD EPYC, Intel Xeon).", "r²SCAN saddle search and single point, in our DFT code, 6 runs (157 atoms): 165 to 635 s each on 8 vCPUs (AMD EPYC, Intel Xeon).", "single points in HSE06, DD-PBE0, HISS, with the search for lower states, in our DFT code, 10 runs (157 atoms): 38 to 61 s each on one H100.", "HSE06 saddle search and single point, in our DFT code, 4 runs (157 atoms): 25 to 34 s each on one H100.", "r²SCAN relaxation and single point, in our DFT code, 5 runs (157 atoms): 167 to 246 s each on 8 vCPUs (AMD EPYC).", "HSE06 relaxation and single point, in our DFT code, 5 runs (157 atoms): 25 to 41 s each on one H100.", "the whole cell's rough r²SCAN force constants, by finite differences, in our DFT code, 7 runs (157 atoms): 161 to 225 s each on one H100.", "HSE06 saddle search and single point, in our DFT code (157 atoms): 499 s on 16 vCPUs (AMD EPYC).", "single points in r²SCAN, HSE06, DD-PBE0, HISS, with the search for lower states, in our DFT code, 2 runs (157 atoms): 42 to 53 s each on one H100."]}